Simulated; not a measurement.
{"formula": "Ag2Au6Ga", "space_group": "Immm", "property": "plasma frequency and Fermi velocity", "method": {"name": "r²SCAN", "program": "The DFT code and BoltzTraP2 26.3.1", "known_error": "In our tests on 28 metals, its plasma frequencies missed the measured ones by 13% in the median and were mostly too high, most of all in the magnets Fe and FeSn, at 1.7 and 2.6 times the measured."}, "notes": ["BoltzTraP2 interpolated the bands from 4063 irreducible k-points. The sums over the Fermi surface are at 300 K, without spin–orbit coupling. The plasma frequency is Drude's, unscreened. All electrons are taken to have one mean free path λ, which isn't calculated. Correlations that make electrons heavier are left out."], "values": {"plasma_frequency_eV": 5.83, "rms_fermi_velocity_1e5_m_per_s": 10.4, "resistivity_times_mean_free_path_1e-16_ohm_m2": 15.8, "lowest_plasma_frequency_eV": 4.9, "highest_plasma_frequency_eV": 6.63, "resistivity_times_mean_free_path_along_best_axis_1e-16_ohm_m2": 12.9, "resistivity_times_mean_free_path_along_worst_axis_1e-16_ohm_m2": 19.5}, "structure": {"cell": {"a": 4.195, "b": 7.862, "c": 10.73}, "sites": [["Ag", "4i", 0, 0, 0.1372], ["Au", "4g", 0, 0.3052, 0], ["Au", "8l", 0, 0.2477, 0.3315], ["Ga", "2c", 0.5, 0.5, 0]], "relaxed_in": "r²SCAN", "starting_structure": "a calculated one from the Alexandria database"}, "ground_state": {"method": "r²SCAN", "program": "dft", "energy_above_hull_meV_per_atom": 93, "magnetic_order": "none"}, "notes_on_the_results": {"notes": ["The plasma frequency is 6.63 eV along a, 5.83 along c and 4.90 along b, with a root mean square of 5.83. On their own k-mesh, these sums have 0.24 states per eV and atom at the Fermi level.", "The resistivity times λ is 12.9 × 10⁻¹⁶ Ω m² along a, 16.3 along c and 19.5 along b, with a harmonic mean of 15.8."]}, "run_times": {"this_property": ["r²SCAN single point with band energies (9 atoms, 288 k-points, bands at 78 k-points): 43 s on 4 vCPUs (Intel Xeon).", "r²SCAN single point with band energies, 12 runs (9 atoms, 288 k-points): from 6 s (bands at 221 k-points) to 58 s (bands at 1,016 k-points) on 16 vCPUs, summing to 7.2 min.", "BoltzTraP2, band interpolation and Boltzmann transport, 4 runs (9 atoms, 4 bands): from 7 s (78 irreducible k-points) to 14 s (1,418 irreducible k-points) on 4 vCPUs (AMD EPYC), summing to 37 s.", "BoltzTraP2, band interpolation and Boltzmann transport (9 atoms, 4 bands, 4,063 irreducible k-points): 52 s on 32 vCPUs (Intel Xeon).", "Together these used 2.5 vCPU-hours."]}}